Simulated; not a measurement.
{"formula": "FeSn", "space_group": "P6/mmm", "property": "phonon spectrum", "method": {"name": "harmonic phonons by finite displacements in r²SCAN", "program": "The DFT code for the forces and phonopy 4.13 for the interpolation, with our own scripts for the force constants and sums", "known_error": "In our tests on crystals that r²SCAN makes magnetic metals, the highest optical frequency at Γ, without any longitudinal shift, was typically 4% from the measured one and at worst 19% (12 crystals), but it gave a stable ferromagnet (hcp Co) a large imaginary mode in two programs."}, "notes": ["The force constants are from frozen waves at 6 distinct wavevectors, on a superlattice that is at least 10 Å across.", "The electrons are smeared by 0.15 eV, which weakens any anomaly that comes from the Fermi surface.", "The sums over the modes are given whether or not the crystal survives to each temperature, and leave out anharmonicity, thermal expansion, the electrons' part and the spins' part.", "The k-points can move a metal's low modes far: in our tests a denser mesh raised one by half in one metal, and made a large imaginary one real in another.", "An instability that the Fermi surface causes between the calculated wavevectors could be missed, as could a weak one to a uniform strain.", "The Debye temperature is that of a Debye spectrum with the same mean frequency, and can lie far from the usual one, which rests on the sound waves.", "The dispersion's lines are in the reciprocal axes of the conventional cell, and run from Γ up to the wave that doubles the primitive cell. A point with * is interpolated, which is least sure for the lowest branches, and can make a real mode imaginary.", "The values leave out spin–orbit coupling.", "The remaining notes are on the crystal's structure and ground state.", "r²SCAN puts the magnetic metals Cr, Fe and Co too low in energy beside many of their compounds, so one that has been made can seem unstable, most of all where that element is among its competing phases. r²SCAN puts grey tin, the reference for Sn, about 0.1 eV per atom too far below white tin, the metal (against the real difference in Mehl et al., arXiv:2010.07168). So a metal's formation energy can be about 0.1 eV too high for each Sn atom, as our fit to measured intermetallics also finds, with a wide scatter. That changes its energy above the hull only where elemental Sn is a competing phase.", "r²SCAN can give a metal moments that are too large, or that the real one lacks, and can choose the wrong order."], "values": {"has_imaginary_modes": false, "highest_frequency_cm-1": 264, "optical_frequencies_at_gamma_cm-1": [84, 96, 96, 146, 146, 151, 157, 157, 186, 186, 192, 240, 251, 264, 264], "frequencies_at_zone_boundary_cm-1": {"M": [56, 68, 76, 99, 110, 113, 127, 146, 154, 160, 179, 186, 201, 213, 214, 227, 230, 262], "L": [56, 72, 95, 113, 118, 130, 135, 137, 144, 157, 197, 209, 210, 215, 223, 225, 236, 258], "A": [68, 72, 72, 80, 80, 131, 135, 135, 147, 147, 165, 201, 215, 234, 234, 249, 263, 263]}, "dispersion_cm-1": {"(ζ, 0, 0)": {"ζ = 0": [0, 0, 0, 84, 96, 96, 146, 146, 151, 157, 157, 186, 186, 192, 240, 251, 264, 264], "ζ = 1/8*": [21, 24, 44, 82, 97, 101, 144, 145, 146, 157, 160, 186, 191, 194, 239, 247, 260, 263], "ζ = 1/4*": [42, 43, 76, 79, 100, 119, 132, 139, 145, 156, 167, 186, 198, 200, 235, 236, 250, 262], "ζ = 3/8*": [54, 60, 76, 93, 108, 117, 130, 145, 147, 155, 174, 186, 201, 209, 220, 232, 236, 262], "ζ = 1/2": [56, 68, 76, 99, 110, 113, 127, 146, 154, 160, 179, 186, 201, 213, 214, 227, 230, 262]}, "(ζ, ζ, 0)": {"ζ = 0": [0, 0, 0, 84, 96, 96, 146, 146, 151, 157, 157, 186, 186, 192, 240, 251, 264, 264], "ζ = 1/6*": [48, 48, 78, 83, 102, 127, 127, 137, 146, 155, 170, 186, 198, 204, 229, 235, 254, 255], "ζ = 1/4*": [56, 65, 79, 99, 109, 112, 129, 143, 149, 151, 183, 186, 200, 214, 218, 230, 245, 246], "ζ = 1/3*": [57, 67, 92, 92, 110, 110, 137, 137, 146, 149, 186, 195, 195, 223, 223, 232, 232, 239], "ζ = 1/2": [56, 68, 76, 99, 110, 113, 127, 146, 154, 160, 179, 186, 201, 213, 214, 227, 230, 262]}, "(0, 0, ζ)": {"ζ = 0": [0, 0, 0, 84, 96, 96, 146, 146, 151, 157, 157, 186, 186, 192, 240, 251, 264, 264], "ζ = 1/8*": [21, 21, 41, 82, 95, 95, 143, 143, 148, 155, 155, 195, 195, 195, 237, 250, 263, 263], "ζ = 1/4": [42, 42, 59, 92, 92, 103, 139, 139, 140, 151, 151, 203, 213, 213, 228, 249, 263, 263], "ζ = 3/8*": [61, 61, 64, 86, 86, 133, 137, 137, 142, 148, 148, 211, 213, 228, 228, 249, 263, 263], "ζ = 1/2": [68, 72, 72, 80, 80, 131, 135, 135, 147, 147, 165, 201, 215, 234, 234, 249, 263, 263]}}, "density_of_states": {"bin_width_cm-1": 20, "percent_of_modes": [0, 1, 6, 6, 7, 9, 14, 13, 3, 7, 10, 15, 7, 2]}, "mean_frequency_cm-1": 159, "mean_frequency_by_element_cm-1": {"Fe": 195, "Sn": 123}, "debye_temperature_of_the_mean_frequency_K": 304, "widest_gap_cm-1": 0, "zero_point_energy_meV_per_atom": 29.5, "vibrational_free_energy_meV_per_atom": {"50 K": 29, "100 K": 25, "200 K": 5, "298 K": -26, "600 K": -164, "1000 K": -406}, "vibrational_entropy_J_per_K_mol_atoms": {"50 K": 3.6, "100 K": 11.9, "200 K": 25.5, "298 K": 34.7, "600 K": 51.6, "1000 K": 64.2}, "isochoric_heat_capacity_J_per_K_mol_atoms": {"50 K": 7.5, "100 K": 16.3, "200 K": 22.1, "298 K": 23.6, "600 K": 24.6, "1000 K": 24.8}, "isochoric_specific_heat_at_298_K_J_per_g_K": 0.27, "mean_on_site_force_constant_N_per_m": {"Fe": 132, "Sn": 125}, "rms_displacement_along_one_axis_at_298_K_Å": {"Fe": 0.075, "Sn": 0.086}, "rms_displacement_along_one_axis_at_0_K_Å": {"Fe": 0.042, "Sn": 0.038}, "rms_displacement_by_axis_at_298_K_Å": {"Fe": {"c": 0.075, "perpendicular to c": 0.075}, "Sn": {"c": 0.092, "perpendicular to c": 0.083}}}, "measured": ["Measured: Debye temperature 311 K (calorimetric, low-temperature heat capacity)."], "structure": {"cell": {"a": 5.31, "c": 4.515}, "sites": [["Fe", "3f", 0.5, 0, 0], ["Sn", "1a", 0, 0, 0], ["Sn", "2d", "1/3", "2/3", 0.5]], "relaxed_in": "r²SCAN", "starting_structure": "a measured one from the Crystallography Open Database"}, "ground_state": {"method": "r²SCAN", "program": "dft", "energy_above_hull_meV_per_atom": 69, "magnetic_order": "ferromagnetic"}, "notes_on_the_results": {"notes": ["The zone's boundary is listed only where a wave doubles the cell. The softest mode there has 90% of its kinetic energy on Sn and 10% on Fe, and moves the atoms mostly perpendicular to c. Sn moves furthest.", "The spectrum has no gap wider than 6 cm⁻¹.", "The forces are those of its calculated ferromagnetic order at 0 K."]}, "run_times": {"this_property": ["r²SCAN single point (6 atoms, 1,200 k-points, spin-polarised): 21 s on 4 vCPUs (AMD EPYC).", "r²SCAN single point, 19 runs (spin-polarised): from 35 s (6 atoms, 1,200 k-points) to 7.7 min (24 atoms, 300 k-points) on 16 vCPUs (AMD EPYC), summing to 53 min.", "phonopy, phonon spectrum and thermal properties from given force constants (6 atoms): 1 s on 4 vCPUs (AMD EPYC).", "phonopy, phonon density of states from given force constants (6 atoms): 1 s on 4 vCPUs (AMD EPYC).", "phonopy, phonon dispersion from given force constants (6 atoms): 2 s on 4 vCPUs (AMD EPYC).", "Together these used 14 vCPU-hours."]}}